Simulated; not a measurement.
{"formula": "Tl2BeF4", "space_group": "Pnma", "property": "band gap", "method": {"name": "HSE06, without phonons or spin–orbit coupling, but for the values that name the coupling", "program": "dft", "known_error": "In our tests on ten halides of Tl or Pb, HSE06 without spin–orbit coupling missed the measured gap by 0.3 eV on average, either way."}, "notes": ["HSE06's band edges were sought on its k-mesh, at points where the ground state's bands lie at or near their edges, and where its own levels pointed to a narrower gap. So a place that symmetry doesn't fix is usually taken from those bands, and is only rough.", "The change that spin–orbit coupling makes to the gap is from HSE06 made self-consistent with it.", "In our tests on five halides of Tl or Pb, HSE06's gap with the coupling was 0.4 to 1.0 eV narrower than the measured one.", "Coordinates of k are in the reciprocal axes of the conventional cell."], "structure": {"cell": {"a": 7.705, "b": 5.772, "c": 10.292}, "sites": [["Tl", "4c", 0.0154, 0.25, 0.1895], ["Tl", "4c", 0.3345, 0.25, 0.9085], ["Be", "4c", 0.2576, 0.25, 0.5794], ["F", "4c", 0.2009, 0.25, 0.4335], ["F", "4c", 0.4571, 0.25, 0.5927], ["F", "8d", 0.1789, 0.0295, 0.6429]], "relaxed_in": "r²SCAN", "starting_structure": "a measured one from the Crystallography Open Database"}, "values": {"band_gap_eV": 5.42, "gap_type": "indirect", "valence_top_at": "zone-boundary point k = (0, 0.5, 0.5)", "conduction_bottom_at": "near k = (0.5, 0.38, 0)", "least_direct_gap_eV": 5.51, "least_direct_gap_at": "near k = (0.48, 0.35, 0)", "band_gap_with_spin_orbit_eV": 5.14, "least_direct_gap_with_spin_orbit_eV": 5.23}, "ground_state": {"method": "r²SCAN", "program": "dft", "energy_above_hull_meV_per_atom": 0, "band_gap_eV": 4.77, "band_gap_with_spin_orbit_eV": 4.47, "magnetic_order": "none"}, "run_times": {"this_property": ["HSE06 single point with band energies, 2 runs (28 atoms): 34 s (12 k-points, bands at 4 k-points) and 49 s (18 k-points, bands at 9 k-points) on 16 vCPUs (AMD EPYC).", "HSE06+SOC single point with band energies (28 atoms, 12 k-points, bands at 4 k-points): 2.1 min on 32 vCPUs (AMD EPYC).", "Together these used 89 vCPU-minutes."]}}